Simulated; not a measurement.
{"formula": "Tl2SrP2O6", "space_group": "C2/m", "property": "spin–orbit splittings at the band edges", "method": {"name": "r²SCAN with spin–orbit coupling", "program": "dft", "known_error": "In our tests on 11 semiconductors with no atom heavier than tellurium, r²SCAN's split-off energies were typically 5% under the measured ones (in Carrier and Wei, arXiv:cond-mat/0403409), while its gaps are usually too narrow, and its spin splittings have had only one test against measurement (Sakano et al., arXiv:1205.3005)."}, "notes": ["The bands, and so the gap, were made self-consistent with spin–orbit coupling, with no atom moved.", "The crystal has an inversion, which with time reversal keeps every level twofold, so no band's spins are split.", "Coordinates of k are in the reciprocal axes of the conventional cell.", "The remaining notes are on the crystal's structure and ground state.", "The gap in r²SCAN is typically 20 to 30% too narrow, by our tests.", "With spin–orbit coupling a gap in r²SCAN is usually too narrow, so it needn't be nearer the real one than the gap without."], "structure": {"cell": {"a": 10.418, "b": 6.002, "c": 6.947, "beta": 122.69}, "sites": [["Tl", "4i", 0.2169, 0, 0.6901], ["Sr", "2a", 0, 0, 0], ["P", "4i", 0.4551, 0, 0.3166], ["O", "4i", 0.281, 0, 0.1913], ["O", "8j", 0.0167, 0.2883, 0.2693]], "relaxed_in": "r²SCAN", "starting_structure": "a calculated one from the Alexandria database"}, "values": {"r²SCAN_gap_without_the_coupling_eV": 3.77, "r²SCAN_gap_with_the_coupling_eV": 3.5, "valence_top_at": "zone-boundary point k = (0, 0, 0.5)", "conduction_bottom_at": "zone-boundary point k = (1, 0, 0)", "valence_spin_splitting_meV": 0, "valence_spin_splitting_coefficient_α_eV_Å": 0, "conduction_spin_splitting_meV": 0, "conduction_spin_splitting_coefficient_α_eV_Å": 0}, "ground_state": {"method": "r²SCAN", "program": "dft", "energy_above_hull_meV_per_atom": 43, "magnetic_order": "none"}, "notes_on_the_results": {"notes": ["Without the coupling, neither edge is a threefold level that lies clear of the other bands, so no split-off energy is given."]}, "run_times": {"this_property": ["r²SCAN+SOC single point with band energies (11 atoms, 60 k-points, with a search for the band edges over many further k-points): 14 s on 16 vCPUs (Intel Xeon)."]}}